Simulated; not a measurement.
{"formula": "CsTiI3", "space_group": "C2/c", "property": "magnetic ground state among collinear orders", "method": {"name": "r²SCAN+U+rVV10 (U = 1.4 eV on Ti)", "program": "dft", "known_error": "On oxides and halides with a U in our tests, it told rightly whether a magnet has a net moment or is an antiferromagnet in 158 of 184, missed measured ordered moments by 0.3 μB on average, and gave an order to 10 of 11 that really have none. Its competing phases and elements may have used one too. Put on one zero, their energies agreed within 0.13 meV per atom in nine of ten, but about one magnetic run in fifty ended in another state."}, "notes": ["The moments are spins alone, and a site's is that within a sphere whose radius is about 0.4 of its atom's shortest bond.", "The values with spin–orbit coupling rest on a further run, with no atom moved and the spins started along c. All the others leave it out.", "In our tests on five chlorides and bromides, the gap in r²SCAN with a U was up to 1.5 eV too narrow.", "With a U, an order of the d orbitals can distort a crystal far more than it really does."], "caution": "Some of these results are doubtful; see the notes after them.", "values": {"magnetic_order": "antiferromagnetic", "kind_of_order_is_decided_in_this_method": true, "net_moment_μB_per_formula_unit": 0.0, "site_moments_μB": {"Ti": [1.66, -1.66]}, "with_spin_orbit": {"sizes_of_spin_moments_μB": {"Ti": 1.66}}, "without_it_on_the_same_k_points": {"sizes_of_spin_moments_μB": {"Ti": 1.66}}, "list_of_orders": [{"order": "the ground state's order (spins opposed in all of the Ti–Ti pairs at 3.46 Å, none at 6.92 Å and 2/3 at 8.18 Å)", "energy_meV_per_magnetic_atom": -43}, {"order": "spins opposed in all of the Ti–Ti pairs at 3.46 Å, none at 6.92 Å and none at 8.18 Å", "energy_meV_per_magnetic_atom": -42}, {"order": "spins opposed in none of the Ti–Ti pairs at 3.46 Å, none at 6.92 Å and 2/3 at 8.18 Å", "energy_meV_per_magnetic_atom": -0.6}, {"order": "parallel spins", "energy_meV_per_magnetic_atom": 0}]}, "structure": {"cell": {"a": 8.196, "b": 14.181, "c": 6.854, "beta": 90.82}, "sites": [["Cs", "4e", 0, 0.3337, 0.25], ["Ti", "4a", 0, 0, 0], ["I", "4e", 0, 0.833, 0.25], ["I", "8f", 0.2499, 0.4158, 0.744]], "relaxed_in": "r²SCAN+U+rVV10 (U = 1.4 eV on Ti)", "starting_structure": "a calculated one from the Materials Project"}, "ground_state": {"method": "r²SCAN+U+rVV10", "program": "dft", "energy_above_hull_meV_per_atom": 0}, "notes_on_the_results": {"notes": ["By their coarse meshes of k-points, the list's energies can be several meV off.", "The crystal's relaxation began in space group P6_3/mmc with 10 atoms in the primitive cell, and didn't keep that symmetry.", "Spins are opposed in all of the Ti–Ti pairs at 3.43 Å. The spins form alternating (011) layers, 3.1 Å apart. In the usual hexagonal axes of the undistorted crystal, they are (102) layers.", "This is the lowest state found from 11 collinear starts. The list's distances and energies, per Ti, are from rougher runs with fewer k-points, on the structure relaxed from parallel spins. With the two compared states relaxed and with the full k-points, this state lies 45 meV per Ti below parallel spins. The list leaves out further states, from +4.1 up.", "The electrons with a U may settle in several states, and this is the lowest that a search found in this cell. The orbitals with a U have less symmetry than the starting structure, and the atoms were free to follow. A run that starts from free atoms' orbitals, with high parallel spins, ends instead in a metal. That lies 70 meV per atom above the lowest state that a search of the orbitals finds, with both on a starting guess that a learned potential had relaxed and DFT hadn't."]}}